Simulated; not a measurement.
{"step": "SiBr3Cl* → SiBr3* + Cl*", "face": "ZrSi₂(021)", "about": "Part of a network of reactions for the thermal atomic layer deposition of ZrSi2 on itself. The slab was cut from the crystal at rev-vdW-DF2's lattice (a = 3.698, b = 14.789, c = 3.674 Å), and is 8.9 Å thick, with its lowest 56% of atoms held and Si outermost. In rev-vdW-DF2 it had the lowest surface energy, by only 2.8%, of 36 endings of 9 low-index faces that aren't polar, each in its smallest cell, at chemical potentials midway between those of the film's equilibria with its two neighbouring solids. In rev-vdW-DF2's tests of this slab with Cl, CO and an adatom, a finer k-mesh than the energies' moved an energy of adsorption by up to 0.02 eV (1.3%), a wider cell (where the site was the same) by 0.03 eV (2.3%), and more held layers by 0.10 eV (7.1%), where the percentages are of those energies' mean size. By rev-vdW-DF2's static energies this ending would take up more Si even at the film's Si-poor limit, so a lone fragment here binds to a face that would probably be partly covered.", "method": "Plane-wave PAW DFT in our DFT code. rev-vdW-DF2 made the structures and vibrations, from starts that learned potentials proposed, and r²SCAN+rVV10, optB88-vdW and RPBE are single points on those structures. optB88-vdW is close kin to rev-vdW-DF2, so their agreement shows little, and RPBE has no dispersion, so it binds large fragments too weakly. A star marks what is adsorbed. Each fragment is alone in its cell on a clean face, where a film that grows is crowded and rough. Energies are electronic, with no zero-point energy unless they say so. The slab is Zr18Si36, with its lowest 30 atoms held, in a cell of 0.92 nm² by 27.5 Å, with a dipole correction. Its k-mesh is 2×2 shifted for structures and 3×3 for energies, which are extrapolated from a Gaussian smearing of 0.2 eV. Each energy had a search for lower electronic states. rev-vdW-DF2's also tested for a magnet, and the other methods have spin only where it found one. Wavenumbers are with the slab held still, so by the reduced mass the stretch of a bond to one of its atoms is too low, by up to about half where that atom is much the lighter. Reactants and products are each at their lowest found, and apart, from runs that aren't among those timed here. For a metal complex that any cycle doses, a whole silane, H2, O2, O3 and N2O, that is only among the forms in which it lands from the gas. Free molecules and solids were relaxed in rev-vdW-DF2 too, in cells and meshes of their own, and each method has one cutoff for them and the slab. Atoms count as bonded within 1.22 times the sum of their covalent radii plus 0.1 Å, and hollows of different stacking aren't told apart.", "search": "The learned potential PET-MAD began 18 scans and 40 guesses with the bonds half made, and refined the lowest. Another learned potential climbed from 32 copies of the lowest tops. DFT tried 2 of the lowest paths, and a lower one may exist. Moves between sites and conformers are taken to be faster than the step. One calculator jumped between all these structures, which is the likely cause of any warning on its trajectory's energy.", "known_errors": ["Against 15 barriers of small molecules on Ru, Rh, Ir and NiAl, derived from measurements (three are those of functionals that match molecular beams, one of them RPBE), the mean absolute error was 0.41 eV (46% of the mean size) in rev-vdW-DF2, 0.50 (55%) in r²SCAN+rVV10, 0.35 (39%) in optB88-vdW and 0.16 (18%) in RPBE. On average rev-vdW-DF2 put the 7 from the gas 0.56 eV (77%) too low, the 5 splittings on the surface 0.29 eV (31%) too low and the 3 recombinations 0.28 eV (22%) too high. In rev-vdW-DF2, 29 differences between them of over 0.2 eV (0.87 on average) were 58% off, and 86% had the right sign. So rev-vdW-DF2 missed our pass mark (0.2 eV and 25%, with differences under 50% off and 85% right in sign). RPBE met it. Trends between faces are barely tested. No measured case had a halogen, a precursor or a large ligand, or was on Mo or a silicide.", "A random 162 steps were searched again on PET-MAD alone, about three times as hard and from another seed. In rev-vdW-DF2 its top was over 0.1 eV lower (about 14% of a typical barrier) in 24, and that much higher in 11. Only 10 of the lower ones were converged saddles that lead to the products, and those were at most 0.5 eV lower.", "As a test of the program alone, VASP made r²SCAN+rVV10 single points on the same structures for 1099 steps of smaller fragments without spin. Its barriers differed from our DFT code's by a mean 0.004 eV (0.6% of their mean size), and by at most 0.03."], "outcome": "The top is a saddle that was converged on DFT's forces, with a negative curvature along its mode. DFT relaxations from its two sides gave the structures before and after it. Those could stop at 0.05 eV/Å, so either may be a shelf and no true minimum. It's the highest point of a path of several stages, not all of which DFT followed. The reactants are still whole on both sides of this saddle, so it only changes how they're bound. A further search went on from there towards the products, and its top lies 0.87 eV lower in rev-vdW-DF2.", "top_above_the_reactants_eV": {"rev-vdW-DF2": 0.2, "r²SCAN+rVV10": 0.28, "optB88-vdW": 0.25, "RPBE": 0.51, "range": "0.31 eV, 100% of their mean size (0.08 eV without RPBE)"}, "top_above_the_free_molecule_eV": {"rev-vdW-DF2": -0.28, "r²SCAN+rVV10": -0.21, "optB88-vdW": -0.35, "RPBE": 0.86, "range": "1.21 eV, 285% of their mean size (0.14 eV without RPBE)", "signs": "differ, but only by RPBE's"}, "reaction_energy_eV": {"rev-vdW-DF2": -1.74, "r²SCAN+rVV10": -1.85, "optB88-vdW": -1.66, "RPBE": -1.26, "range": "0.59 eV, 36% of their mean size (0.19 eV without RPBE)", "signs": "agree"}, "rates": {"about": "By transition-state theory, at kT/h over the highest in free energy of the top and the two sides, with no tunnelling, diffusion or count of equivalent paths. Where two fragments meet, a constant is per site, and is to be multiplied by both coverages. The adsorbate's atoms vibrate harmonically on a rigid slab, with imaginary modes and those under 50 cm⁻¹ raised to that, which understates the entropy of what is loosely bound.", "°C": [200, 300, 400], "forward": {"rev-vdW-DF2_zero_point_change_to_the_top_eV": -0.02, "rev-vdW-DF2_prefactor_over_the_top_at_300_°C_per_s": "2.1e+12", "log10_rate_constant_per_s": {"rev-vdW-DF2": [10.3, 10.7, 10.9], "r²SCAN+rVV10": [9.5, 10.0, 10.4], "optB88-vdW": [9.9, 10.3, 10.6], "RPBE": [7.0, 8.0, 8.6], "range": [3.3, 2.7, 2.3], "range_without_RPBE": [0.8, 0.7, 0.5]}}, "backward": {"rev-vdW-DF2_zero_point_change_to_the_top_eV": 0.0, "rev-vdW-DF2_prefactor_over_the_top_at_300_°C_per_s": "2.6e+12", "log10_rate_constant_per_s": {"rev-vdW-DF2": [-8.2, -4.6, -2.1], "r²SCAN+rVV10": [-10.2, -6.2, -3.4], "optB88-vdW": [-7.9, -4.3, -1.8], "RPBE": [-6.4, -3.1, -0.8], "range": [3.8, 3.1, 2.6], "range_without_RPBE": [2.3, 1.9, 1.6]}}, "from_the_gas": {"about": "Of an ideal gas that is trapped at every collision, and then either leaves or takes this step, on 15 sites a nm².", "collisions_per_site_and_s_at_10_Pa": [4600.0, 4200.0, 3900.0], "log10_chance_per_collision": {"rev-vdW-DF2": [-2.1, -2.5, -2.7], "r²SCAN+rVV10": [-2.9, -3.0, -3.2], "optB88-vdW": [-1.4, -1.8, -2.1], "RPBE": [-14.3, -12.5, -11.2], "range": [12.9, 10.7, 9.1], "range_without_RPBE": [1.5, 1.2, 1.1]}}}, "in_rev-vdW-DF2": {"apart": {"SiBr3Cl*": "no bond to the slab", "SiBr3*": "Br to 1 Zr; Si to 1 Si", "Cl*": "Cl to 1 Si and 1 Zr"}, "along_the_path": {"before": {"eV_against_the_top_on_the_structures_mesh": -0.14, "parting_Cl1–Si2_Å": 2.04, "bonded": "no bond to the slab"}, "top": {"eV_against_the_top_on_the_structures_mesh": 0.0, "parting_Cl1–Si2_Å": 2.06, "bonded": "Br to 1 Zr (×2)"}, "after": {"eV_against_the_top_on_the_structures_mesh": -0.95, "parting_Cl1–Si2_Å": 2.26, "bonded": "Cl to 1 Zr; Si to 1 Si; Br to 1 Zr (×2)"}}, "at_the_top": {"bonds_to_the_slab_Å": {"Br3–Zr(s)": [3.18], "Br4–Zr(s)": [3.18]}, "own_bonds_Å": {"Cl1–Si2": 2.06, "Si2–Br3": 2.29, "Si2–Br4": 2.29, "Si2–Br5": 2.23}, "bader_charge_e": -0.18, "bader_charges_e": {"Cl1": -0.72, "Si2": 2.37, "Br3": -0.61, "Br4": -0.61, "Br5": -0.62}, "work_function_eV": {"clean": 4.95, "with_it": 4.69}, "d_band_centre_of_the_bonded_atoms_when_clean_eV": 1.29, "largest_move_of_a_slab_atom_Å": 0.11, "wavenumbers_cm-1": "60i 19 20 35 48 60 96 105 111 124 136 214 395 404 530", "structure_Å": "Cl1 0.00 0.00 2.84; Si2 1.71 -1.14 2.75; Br3 1.45 -3.27 1.95; Br4 3.58 -0.10 1.94; Br5 2.25 -1.51 4.88; Zr(s) 1.87 -3.47 -1.20; Zr(s) 3.92 -0.41 -1.20"}}, "notes": ["SiBr3Cl* is taken as it lands from the gas, with no full bond from its Si to the slab. A form with one may be much lower, and may be the one in which it lands on another face.", "In RPBE the reactant lies above the free molecule at this structure, so that method's rates here mean little."], "run_times": ["a search for a fragment's poses with the learned potential PET-MAD (59 atoms): 373 s on 16 vCPUs (Intel Xeon).", "a search for a step's saddles with the learned potential PET-MAD, 2 runs (59 atoms): 749 to 758 s each on 16 vCPUs (Intel Xeon).", "rev-vdW-DF2 search for a saddle and its ends in our DFT code, with the learned potential PET-MAD choosing the steps, 2 runs (59 atoms): 638 to 1,097 s each on 16 vCPUs (Intel Xeon).", "rev-vdW-DF2 relaxation of a slab in our DFT code (54 atoms): 18 s on 16 vCPUs (AMD EPYC).", "rev-vdW-DF2 single point on a slab in our DFT code, with a search for lower electronic states, 3 runs (54 to 59 atoms): 10 to 330 s each on 16 vCPUs (AMD EPYC, Intel Xeon).", "r²SCAN+rVV10 single point on a slab in our DFT code, with a search for lower electronic states, 2 runs (54 to 59 atoms): 56 to 227 s each on 16 vCPUs (AMD EPYC, Intel Xeon).", "optB88-vdW single point on a slab in our DFT code, with a search for lower electronic states, 2 runs (54 to 59 atoms): 75 to 119 s each on 16 vCPUs (Intel Xeon).", "RPBE single point on a slab in our DFT code, with a search for lower electronic states, 2 runs (54 to 59 atoms): 24 to 42 s each on 16 vCPUs (AMD EPYC, Intel Xeon).", "searches for saddles and their ends with a learned potential, and not DFT (59 atoms): 14 s on one shared H100.", "rev-vdW-DF2 force constants of an adsorbate by finite differences in our DFT code (59 atoms): 675 s on 16 vCPUs (Intel Xeon)."]}